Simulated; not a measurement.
{"formula": "Ag3PtCl2F6", "space_group": "C2/m", "property": "magnetic ordering temperature, exchange couplings and magnons", "method": {"name": "r²SCAN linear response, with a classical Monte Carlo", "program": "The DFT code and UppASD 6.0.2"}, "notes": ["These values belong to the calculated collinear order, which may well not be the real one, and another order would have others.", "The spins are turned slightly, with all the electrons free to relax, and the energy is mapped on E = −Σ J e·e over pairs of unit vectors, so a positive J favours parallel spins.", "The Curie–Weiss temperature is much rougher than an ordering temperature, and can have the wrong sign where couplings compete.", "A coupling's neighbours are the number of such pairs that an atom of its first site has, on average.", "An element's sites are numbered as they come in the structure.", "The values leave out spin–orbit coupling.", "The remaining notes are on the crystal's structure and ground state.", "Without a U, r²SCAN can turn an insulating oxide or halide with moments into a metal.", "r²SCAN can give a metal moments that are too large, or that the real one lacks, and can choose the wrong order."], "caution": "Some of these results are doubtful; see the notes after them.", "values": {"curie_temperature_K": 7.0, "mean_field_temperature_K": 24, "curie_weiss_temperature_K": 8.5, "model_keeps_the_order": true, "magnon_bandwidth_meV": null, "mean_spins_with_what_they_induce_μB": {"Ag1": 0.07, "Ag2": 0.13, "Cl": 0.04}, "chief_couplings": [{"pair": "Ag2–Cl", "distance_Å": 2.47, "neighbours": 2, "J_meV": 3.13}, {"pair": "Ag2–Cl", "distance_Å": 3.58, "neighbours": 2, "J_meV": 0.06}, {"pair": "Ag1–Cl", "distance_Å": 2.48, "neighbours": 2, "J_meV": 1.71}, {"pair": "Ag2–Ag2", "distance_Å": 3.33, "neighbours": 2, "J_meV": -1.03}, {"pair": "Cl–Cl", "distance_Å": 4.03, "neighbours": 2, "J_meV": 0.04}, {"pair": "Cl–Cl", "distance_Å": 4.94, "neighbours": 2, "J_meV": 0.22}, {"pair": "Ag1–Ag2", "distance_Å": 4.35, "neighbours": 4, "J_meV": 0.11}, {"pair": "Ag1–Ag1", "distance_Å": 4.65, "neighbours": 2, "J_meV": -0.16}]}, "structure": {"cell": {"a": 12.825, "b": 6.668, "c": 4.648, "beta": 88.08}, "sites": [["Ag", "2a", 0, 0, 0], ["Ag", "4f", 0.25, 0.25, 0.5], ["Pt", "2d", 0, 0.5, 0.5], ["Cl", "4i", 0.1822, 0, 0.1617], ["F", "4i", 0.3714, 0, 0.7304], ["F", "8j", 0.0667, 0.2885, 0.7168]], "relaxed_in": "r²SCAN", "starting_structure": "a calculated one from the Alexandria database"}, "ground_state": {"method": "r²SCAN", "program": "dft", "energy_above_hull_meV_per_atom": 0, "magnetic_order": "ferromagnetic", "kind_of_order_is_decided_in_this_method": false}, "notes_on_the_results": {"notes": ["No d or f shell in it has a moment of over 0.25 μB, so the model takes the atoms with the largest moments for its spins. Such moments needn't act as rigid spins, so its temperatures may be far off.", "An oxide or a halide without a gap is often a false metal, whose couplings can be far from the real crystal's.", "In this calculation it is a metal. Divalent silver is like divalent copper, for which KCuF₃ came out over four times too warm, and it has hardly been tested here.", "All of one atom's couplings add up to: Ag1 +2.76, Ag2 +4.40, Cl +8.45 meV. The model fades them out between 12 and 24 Å, and each sum is of the faded ones, though the chief couplings are given whole.", "This order isn't quite stable in the model, but cooling it in UppASD finds nothing that is lower by a thousandth of its energy. But the DFT code, with all the couplings that its k-mesh gives and none faded out, warned that the order is unstable. So it is doubtful that the order holds, though the model keeps it.", "Moments this small change their size as they turn, which the model leaves out, so the temperatures may be wrong by a factor of two or more. Couplings that oppose this order cancel 31% of those that favour it. The Monte Carlo's figure is sensitive to errors in that share.", "Since this order isn't stable in the model, it has no magnons.", "The response is on a k-mesh of 512 points, with a smearing of 0.1 eV.", "A metal's distant couplings converge slowly. In our test on 142 metals of up to 16 atoms, by the force theorem, a k-mesh 1.5 times as fine, with the couplings faded out by 36 Å, changed the mean-field temperature by a median 1%. It changed those stiffnesses and magnon speeds that we would give as values by a median 3%, and one in ten by over 14%, and it reversed the order's stability against small turns in 9 of the metals.", "The remaining notes are on the crystal's structure and ground state.", "The gap with spin–orbit coupling isn't given, since it didn't pass our checks.", "The magnetic order is undecided, since the lowest states are too close to rank with confidence.", "The ground state's Fermi level lies about 0.6 eV below a gap of about 1.8 eV, with 1 hole between them for every 12 atoms."]}, "run_times": {"this_property": ["r²SCAN single point (12 atoms, 80 k-points, spin-polarised, light settings): 20 s on 4 vCPUs (Intel Xeon).", "r²SCAN single point with exchange couplings (12 atoms, 512 k-points, spin-polarised): 9.2 min on 16 vCPUs (Intel Xeon).", "UppASD, classical Heisenberg Monte Carlo temperature scan with the model's ground state (5 spins and 3,639 couplings per cell, supercells of some thousands of spins): 5.2 min on 2 vCPUs (Intel Xeon).", "Together these used 2.6 vCPU-hours."]}}